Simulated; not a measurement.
{"formula": "U2Co21B6", "space_group": "Fm-3m", "property": "electric field gradients and quadrupole couplings", "method": {"name": "r²SCAN", "program": "dft", "known_error": "In our tests on 74 crystals, none a known magnet or with a U, 83 quadrupole couplings lay typically 10% from the measured ones, but small ones can be far off, and in four salts with nearly degenerate d orbitals Fe's Mössbauer splittings were mostly 1.6 to 3 times too large."}, "notes": ["The gradients are for atoms at rest. Vzz is the tensor's principal value of largest size. A coupling is the size of eQVzz/h, for the isotope's tabulated quadrupole moment Q (Stone, IAEA, INDC(NDS)-0833, 2021). A site's number counts its element's sites in the structure's order.", "Spin–orbit coupling is left out, which can move the gradients at and beside U. In our tests it moved some heavy elements' by next to nothing, and Bi's in Bi₂Se₃ by over half.", "The gradients are those of the magnetic state, whose order, uneven filling of the orbitals or slight distortion can give a site a gradient or an asymmetry that the structure's symmetry forbids. Where it makes a site's atoms differ, the largest is given. An NQR line leaves out the hyperfine field of that order, which would split it.", "The remaining notes are on the crystal's structure and ground state.", "r²SCAN puts the magnetic metals Cr, Fe and Co too low in energy beside many of their compounds, so one that has been made can seem unstable, most of all where that element is among its competing phases.", "A partly filled 5f shell has several states in r²SCAN, and a calculation can end in one that is up to 0.1 eV per atom above the lowest, with another gap and another ranking of the magnetic orders. In our tests, r²SCAN's volumes for metals with moments on uranium ran from 4% too small to 7% too large.", "DFT can miss strong correlation in the 5f bands of uranium, so the real states at the Fermi level may be quite different.", "r²SCAN can give a metal moments that are too large, or that the real one lacks, and can choose the wrong order."], "caution": "Some of these results are doubtful; see the notes after them.", "structure": {"cell": {"a": 10.554}, "sites": [["U", "8c", 0.25, 0.25, 0.25], ["Co", "4a", 0, 0, 0], ["Co", "32f", 0.3829, 0.3829, 0.3829], ["Co", "48h", 0, 0.1697, 0.1697], ["B", "24e", 0.2737, 0, 0]], "relaxed_in": "r²SCAN", "starting_structure": "a measured one from the Crystallography Open Database"}, "values": {"sites": {"U": {"Vzz_1e21_V_per_m2": 0.0}, "Co1": {"Vzz_1e21_V_per_m2": 0.0}, "Co2": {"Vzz_1e21_V_per_m2": 5.19, "asymmetry": 0.0, "isotope": "59Co", "quadrupole_coupling_size_MHz": 52.7, "highest_NQR_line_MHz": 11.3}, "Co3": {"Vzz_1e21_V_per_m2": 2.27, "asymmetry": 0.64, "isotope": "59Co", "quadrupole_coupling_size_MHz": 23.0, "highest_NQR_line_MHz": 4.72}, "B": {"Vzz_1e21_V_per_m2": 0.32, "asymmetry": 0.0, "Vzz_axis": "along ⟨100⟩", "isotope": "11B", "quadrupole_coupling_size_MHz": 0.316, "highest_NQR_line_MHz": 0.158}}}, "ground_state": {"method": "r²SCAN", "program": "dft", "energy_above_hull_meV_per_atom": 6, "magnetic_order": "ferrimagnetic"}, "notes_on_the_results": {"notes": ["Among the atoms of B, Vzz lies along 3 different directions.", "By Löwdin's projections, B's p orbital along the axis of Vzz holds 0.97 electrons, and the two across it 1.00 each on average. These counts move charge from anions to cations, so they compare only between sites with like neighbours, and to about 0.03 electron. In our tests an imbalance of under 0.2 electron followed the gradient poorly.", "At Co2 and Co3, a coarser mesh of k-points may change the gradient by up to a quarter, or by 0.04 × 10²¹ V/m² where it is small.", "The remaining notes are on the crystal's structure and ground state.", "The ground state's moments on uranium are the spins alone, without the orbital moments that spin–orbit coupling brings. The real moments on uranium, and their order, may be quite different, and in many such metals they vanish."]}, "run_times": {"this_property": ["r²SCAN single point with electric field gradients, 2 runs (29 atoms, spin-polarised): 41 s (6×6×6 k-mesh) and 45 s (7×7×7 k-mesh) on 16 vCPUs (AMD EPYC).", "r²SCAN single point (29 atoms, 7×7×7 k-mesh, spin-polarised): 62 s on 16 vCPUs (AMD EPYC).", "Together these used 39 vCPU-minutes."]}}